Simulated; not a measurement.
{"formula": "Ca3Al3TaSi2O14", "space_group": "P321", "property": "quasiparticle band gap", "method": {"name": "G₀W₀ from r²SCAN, without phonons or spin–orbit coupling, but for the values that name the coupling", "program": "dft", "known_error": "In our tests on 47 oxides of early transition metals, G₀W₀ from r²SCAN was nearly always too wide: by 0.3 eV on average against ten band gaps, and by 1.2 against 37 edges of absorption. With Ti, V or Cr that is probably partly because our basis is incomplete."}, "notes": ["For the gap with spin–orbit coupling, each band edge is moved as the coupling moves it in r²SCAN.", "Excitons absorb light below this gap: by some tens of meV in a covalent semiconductor, by up to several tenths of an eV in an oxide, and by 1 to 4 eV where molecular ions or separate groups, such as NO₂⁻ or VO₄³⁻, hold them.", "The DFT code gives the quasiparticle levels, and our own scripts extrapolate them in plane waves and k-points and interpolate them onto a denser mesh of k-points.", "Coordinates of k are in the reciprocal axes of the conventional cell."], "caution": "Some of these results are doubtful; see the notes after them.", "values": {"band_gap_eV": 7.62, "gap_type": "indirect, but nearly direct", "valence_top_at": "M", "conduction_bottom_at": "Γ", "least_direct_gap_eV": 7.64, "least_direct_gap_at": "M", "numerical_error_eV": 0.08, "quasiparticle_weight_at_valence_top": 0.79, "quasiparticle_weight_at_conduction_bottom": 0.82, "gap_between_the_same_states_in_r²SCAN_eV": 5.32, "gap_between_the_same_states_with_bare_exchange_eV": 16.1, "band_gap_with_spin_orbit_eV": 7.56, "gap_type_with_spin_orbit": "direct, or nearly so", "conduction_bottom_with_spin_orbit_at": "M", "least_direct_gap_with_spin_orbit_eV": 7.56}, "structure": {"cell": {"a": 8.019, "c": 4.909}, "sites": [["Ca", "3e", 0.4231, 0, 0], ["Al", "3f", 0.7428, 0, 0.5], ["Ta", "1a", 0, 0, 0], ["Si", "2d", "1/3", "2/3", 0.4559], ["O", "2d", "1/3", "2/3", 0.7814], ["O", "6g", 0.0917, 0.2269, 0.7586], ["O", "6g", 0.1551, 0.6834, 0.3198]], "relaxed_in": "r²SCAN", "starting_structure": "a calculated one from the Materials Cloud three-dimensional crystals database, as copied in the data set Massive Atomic Diversity"}, "ground_state": {"method": "r²SCAN", "program": "dft", "energy_above_hull_meV_per_atom": 13, "band_gap_eV": 5.28, "band_gap_with_spin_orbit_eV": 5.23, "magnetic_order": "none"}, "notes_on_the_results": {"notes": ["Those differ slightly, which adds to the error of any difference between the runs, and can by itself fail a check.", "Other k-points, in another valley or along a flat band, lie so near an edge in energy that whether the gap is direct is too close to tell. Taken at face value, the valence band is 0.01 eV lower at K than at M, and the conduction band is 0.02 eV higher at M than at Γ.", "In r²SCAN the valence-band top is at a point near k = (0, 0, 0.33), where G₀W₀'s band is too near its own top to tell which is higher.", "On 18 k-points, with the screening and the empty bands cut off at 100 eV, G₀W₀'s gap is an unconverged 7.35 eV. Extrapolating the mesh, from 12 and 18 points, changes that by −0.05 eV. Extrapolating the basis, by runs with harder PAW files and cutoffs of up to 260 eV on a coarser mesh, and by a remainder that is fitted to higher cutoffs in small cells, changes it by +0.31 eV. The numerical error is about ±0.08 eV, mostly from the basis.", "Leaving out phonons usually makes so wide a gap wider than the real one, but G₀W₀ itself can fall short here, and the two errors then partly cancel: against measured gaps with the phonons' narrowing removed, G₀W₀ from r²SCAN was 0.3 eV too narrow in MgO and 0.9 in LiF."]}, "run_times": {"this_property": ["G₀W₀@r²SCAN quasiparticle energies with their ground state, 3 runs (23 atoms, 693 bands, 100 eV screening cutoff): from 12 s (2 k-points) to 74 s (18 k-points) on 4 vCPUs (AMD EPYC), summing to 2.0 min.", "G₀W₀@r²SCAN quasiparticle energies with their ground state, 2 runs (23 atoms, 2 k-points): 2.0 min (759 bands, 105 eV screening cutoff) and 9.9 min (1,407 bands, 165 eV screening cutoff) on 4 vCPUs (AMD EPYC).", "G₀W₀@r²SCAN quasiparticle energies with their ground state (23 atoms, 2 k-points, 2,693 bands, 260 eV screening cutoff): 6.6 min on 16 vCPUs (AMD EPYC).", "r²SCAN single point with band energies (23 atoms, 36 k-points, bands at 6 k-points): 13 s on 4 vCPUs (AMD EPYC).", "r²SCAN+SOC single point with band energies (23 atoms, 36 k-points, with a search for the band edges over many further k-points): 28 s on 16 vCPUs (AMD EPYC).", "Together these used 2.8 vCPU-hours."]}}